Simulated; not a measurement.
{"formula": "BiAs3", "space_group": "Pmm2", "property": "electric field gradients and quadrupole couplings", "method": {"name": "r²SCAN+rVV10", "program": "dft", "known_error": "In our tests on 74 crystals, 83 quadrupole couplings of various elements lay typically 10% from the measured ones, and within 25% four times in five, though small ones can be far off."}, "notes": ["The gradients are for atoms at rest. Vzz is the tensor's principal value of largest size. A coupling is the size of eQVzz/h, for the isotope's tabulated quadrupole moment Q (Stone, IAEA, INDC(NDS)-0833, 2021, and for Bi arXiv:2503.19488). A site's number counts its element's sites in the structure's order. The gradients are calculated with harder PAW data than usual, which can change the gradients at elements other than Bi by about a tenth.", "Spin–orbit coupling is left out, which can move the gradients at and beside Bi. In our tests it moved some heavy elements' by next to nothing, and Bi's in Bi₂Se₃ by over half."], "caution": "The crystal's structure or ground state is in some doubt; see the notes after the results.", "values": {"sites": {"Bi": {"Vzz_1e21_V_per_m2": 14.6, "asymmetry": 0.12, "Vzz_axis": "along b", "isotope": "209Bi", "quadrupole_coupling_size_MHz": 149, "highest_NQR_line_MHz": 24.8}, "As1": {"Vzz_1e21_V_per_m2": 9.26, "asymmetry": 0.67, "isotope": "75As", "quadrupole_coupling_size_MHz": 69.6, "highest_NQR_line_MHz": 37.3}, "As2": {"Vzz_1e21_V_per_m2": 5.61, "asymmetry": 0.68, "isotope": "75As", "quadrupole_coupling_size_MHz": 42.2, "highest_NQR_line_MHz": 22.7}, "As3": {"Vzz_1e21_V_per_m2": -5.88, "asymmetry": 0.55, "isotope": "75As", "quadrupole_coupling_size_MHz": 44.2, "highest_NQR_line_MHz": 23.2}}}, "structure": {"cell": {"a": 3.883, "b": 5.741, "c": 4.525}, "sites": [["Bi", "1a", 0, 0, 0], ["As", "1b", 0, 0.5, 0.1395], ["As", "1c", 0.5, 0, 0.5769], ["As", "1d", 0.5, 0.5, 0.4944]], "relaxed_in": "r²SCAN+rVV10", "starting_structure": "a calculated one from the Alexandria database"}, "ground_state": {"method": "r²SCAN+rVV10", "program": "dft", "energy_above_hull_meV_per_atom": 78, "magnetic_order": "none"}, "notes_on_the_results": {"notes": ["By Löwdin's projections, Bi's p orbital along the axis of Vzz holds 0.90 electrons, and the two across it 0.91 each on average. These counts move charge from anions to cations, so they compare only between sites with like neighbours, and to about 0.03 electron. In our tests an imbalance of under 0.2 electron followed the gradient poorly.", "At As1, As2 and As3, a coarser mesh of k-points may change the gradient by up to a quarter, or by 0.04 × 10²¹ V/m² where it is small.", "The remaining notes are on the crystal's structure and ground state.", "Another structure of this formula, one from Alexandria in space group R-3m, lies 50 meV per atom below the crystal."]}, "run_times": {"this_property": ["r²SCAN+rVV10 single point with electric field gradients, 2 runs (4 atoms, 800 eV cutoff): 47 s (3,900 k-points) and 2.1 min (9,828 k-points) on 16 vCPUs (Intel Xeon).", "r²SCAN+rVV10 single point (4 atoms, 2,106 k-points): 14 s on 16 vCPUs (Intel Xeon).", "Together these used 49 vCPU-minutes."]}}